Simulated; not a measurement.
{"formula": "Ba3Ga3NbSi2O14", "space_group": "P321", "property": "elastic stiffness", "method": {"name": "r²SCAN, from the stresses under strains of about 1% with the atoms relaxed, at 0 K", "program": "dft", "known_error": "In our tests of r²SCAN on semiconductors and insulators without moments, the bulk modulus was typically 6% from the measured one (167 crystals), and the shear modulus 4%, mostly too high (57)."}, "notes": ["The constants are the independent ones, in Voigt's notation, with x along a and y in the plane of a and b.", "The first three moduli are a polycrystal's, as Hill's means of Reuss's and Voigt's bounds, and they give the sound speeds and the Debye temperature. The hydrostatic bulk modulus is a single crystal's, in the limit of zero pressure. The minimum conductivity is Cahill's estimate of what vibrations alone would carry in the same solid fully disordered, at high temperature, and isn't the crystal's.", "An elastically stable crystal can still have unstable vibrations.", "The remaining notes are on the crystal's structure and ground state.", "In a wide-gap oxide of Ti, V, Nb, Ta, Mo or W, the gap in r²SCAN is typically 0 to 15% below the measured edge of absorption, by our tests."], "structure": {"cell": {"a": 8.538, "c": 5.199}, "sites": [["Ba", "3e", 0.4304, 0, 0], ["Ga", "3f", 0.7438, 0, 0.5], ["Nb", "1a", 0, 0, 0], ["Si", "2d", "1/3", "2/3", 0.4805], ["O", "2d", "1/3", "2/3", 0.7872], ["O", "6g", 0.1096, 0.8925, 0.7736], ["O", "6g", 0.1758, 0.701, 0.3548]], "relaxed_in": "r²SCAN", "starting_structure": "a calculated one from the Materials Project"}, "values": {"bulk_modulus_GPa": 99.2, "shear_modulus_GPa": 48.0, "young_modulus_GPa": 124, "poisson_ratio": 0.29, "elastically_stable": true, "elastic_constants_GPa": {"C11": 150, "C12": 64.3, "C13": 74.3, "C33": 170, "C44": 57.2, "C14": -4.5}, "density_g_per_cm3": 5.03, "hydrostatic_bulk_modulus_GPa": 98.8, "bulk_modulus_bounds_GPa": [98.8, 99.6], "shear_modulus_bounds_GPa": [47.3, 48.6], "universal_anisotropy_index": 0.15, "bulk_over_shear_modulus": 2.07, "young_moduli_along_x_y_z_GPa": [108, 108, 119], "linear_compressibilities_along_x_y_z_per_TPa": [3.77, 3.77, 2.58], "longitudinal_sound_speed_km_per_s": 5.7, "transverse_sound_speed_km_per_s": 3.09, "mean_sound_speed_km_per_s": 3.45, "debye_temperature_K": 423, "minimum_lattice_thermal_conductivity_W_per_m_K": 1.1}, "ground_state": {"method": "r²SCAN", "program": "dft", "energy_above_hull_meV_per_atom": 0, "magnetic_order": "none"}, "run_times": {"this_property": ["r²SCAN relaxation in a fixed cell for the elastic constants, 5 runs (23 atoms, 72 k-points): from 16 s (2 steps) to 3.4 min (8 steps) on 16 vCPUs, summing to 7.5 min."]}}